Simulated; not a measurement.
{"formula": "Ni(NO3)2·4H2O", "space_group": "P-1", "property": "magnetic ground state among collinear orders", "method": {"name": "r²SCAN+U+rVV10 (U = 2.4 eV on Ni)", "program": "dft", "known_error": "On oxides and halides with a U in our tests, it told rightly whether a magnet has a net moment or is an antiferromagnet in 158 of 184, missed measured ordered moments by 0.3 μB on average, and gave an order to 10 of 11 that really have none. Its competing phases and elements may have used any of our builds. Put on one zero, their energies agreed within 0.13 meV per atom in nine of ten, but about one magnetic run in fifty ended in another state."}, "notes": ["The moments are spins alone, and a site's is that within a sphere whose radius is about 0.4 of its atom's shortest bond.", "A label such as Ni1 counts that element's sites, in the structure's order.", "In our tests on oxides of divalent Mn or Ni, the gap in r²SCAN with a U was mostly too narrow, by up to 1.8 eV."], "caution": "Some of these results are doubtful; see the notes after them.", "structure": {"cell": {"a": 5.404, "b": 7.4, "c": 9.986, "alpha": 67.76, "beta": 78.6, "gamma": 78.42}, "sites": [["N", "2i", 0.1697, 0.2797, 0.0994], ["N", "2i", 0.3472, 0.2039, 0.4109], ["H", "2i", 0.0552, 0.7054, 0.4555], ["H", "2i", 0.2625, 0.3084, 0.7545], ["H", "2i", 0.2262, 0.7249, 0.2178], ["H", "2i", 0.2451, 0.6219, 0.1021], ["H", "2i", 0.2405, 0.8602, 0.4106], ["H", "2i", 0.3038, 0.9401, 0.7716], ["H", "2i", 0.2126, 0.5273, 0.7508], ["H", "2i", 0.4562, 0.9734, 0.8736], ["Ni", "1a", 0, 0, 0], ["Ni", "1h", 0.5, 0.5, 0.5], ["O", "2i", 0.0599, 0.666, 0.8746], ["O", "2i", 0.1588, 0.7327, 0.1318], ["O", "2i", 0.188, 0.1212, 0.391], ["O", "2i", 0.2275, 0.7325, 0.4063], ["O", "2i", 0.2397, 0.1199, 0.0696], ["O", "2i", 0.2637, 0.3305, 0.4753], ["O", "2i", 0.296, 0.0213, 0.8304], ["O", "2i", 0.3393, 0.3678, 0.1011], ["O", "2i", 0.3261, 0.4351, 0.7103], ["O", "2i", 0.4218, 0.8292, 0.626]], "relaxed_in": "r²SCAN+U+rVV10 (U = 2.4 eV on Ni)", "starting_structure": "a calculated one from the Materials Project"}, "values": {"magnetic_order": "ferromagnetic", "kind_of_order_is_decided_in_this_method": false, "net_moment_μB_per_formula_unit": 2.0, "magnetisation_T": 0.13, "site_moments_μB": {"Ni1": 1.73, "Ni2": 1.74}, "list_of_orders": [{"order": "spins opposed in all of the Ni1–Ni1 pairs at 5.40 Å, all of the Ni1–Ni2 pairs at 5.53 Å and none at 7.11 Å", "energy_meV_per_magnetic_atom": -0.2}, {"order": "spins opposed in all of the Ni1–Ni1 pairs at 5.40 Å, half of the Ni1–Ni2 pairs at 5.53 Å and half at 7.11 Å", "energy_meV_per_magnetic_atom": -0.2}, {"order": "spins opposed in all of the Ni1–Ni1 pairs at 5.40 Å, none of the Ni1–Ni2 pairs at 5.53 Å and all at 7.11 Å", "energy_meV_per_magnetic_atom": -0.1}, {"order": "parallel spins", "energy_meV_per_magnetic_atom": 0}]}, "ground_state": {"method": "r²SCAN+U+rVV10", "program": "dft", "energy_above_hull_meV_per_atom": 0}, "notes_on_the_results": {"notes": ["By their coarse meshes of k-points, the list's energies can be several meV off.", "The lowest orders that were compared lie within 1 meV per magnetic atom of each other, so in this method the crystal would order only below about 10 K, if at all, unless other pairs of spins couple more strongly.", "The magnetic order is undecided, since the lowest states are too close to rank with confidence. One of them has opposed spins and no net moment, and the values are for another.", "No state is clearly lower than this one, of those found from 18 collinear starts. The list's distances and energies, per Ni, are from rougher runs with fewer k-points, on the structure relaxed from parallel spins. With the full k-points, and relaxed only where that promised a gain, the best other state lies 0.2 meV per Ni lower. That is so slight that parallel spins are shown by convention. The gap depends on the order: in r²SCAN+U+rVV10 and on the same k-points, another state, with opposed spins and no net moment, has a gap that is 0.10 eV wider. The list leaves out further states, from −0.1 up."]}}